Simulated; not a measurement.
{"formula": "FeP2", "space_group": "Pnnm", "property": "point defect", "of": {"defect": "P vacancy"}, "method": {"name": "r²SCAN supercell at one k-point, searched from several starting structures in PBEsol, corrected for its size, and set against HSE06's band edges", "program": "VASP 6.6.1, with our DFT code for the band edges and the permittivity, and pydefect 0.10.1 for the correction"}, "notes": ["Charges from +3 to −1 were calculated, in a supercell of 72 atoms whose images lie 9.9 Å apart. There, at one mean-value k-point, away from Γ, VASP relaxed 14 defect structures with PBEsol, and then, with r²SCAN, the best at each charge that the defect held. A relaxation stops, often at its first step in the second functional, once it is predicted to gain under 4 meV more in the first or 8 meV in the second, and that gain is counted. One that runs out of steps may have up to 50 meV left. The size correction (after Kumagai and Oba) uses a static permittivity of 27 to 37 by axis."], "caution": "Some of these results are doubtful; see the notes after them.", "values": {"host_band_gap_eV": 1.57, "stable_charges": [3, 2, 1, 0, -1], "transition_levels": [{"charges": "+3/+2", "above_valence_band_eV": 0.3, "below_conduction_band_eV": 1.27}, {"charges": "+2/+1", "above_valence_band_eV": 0.65, "below_conduction_band_eV": 0.92}, {"charges": "+1/0", "above_valence_band_eV": 0.88, "below_conduction_band_eV": 0.69}, {"charges": "0/-1", "above_valence_band_eV": 1.02, "below_conduction_band_eV": 0.54}], "formation_energy_with_fermi_level_at_valence_band_top_eV": {"+3": 1.26, "+2": 1.56, "+1": 2.21, "0": 3.09, "-1": 4.11}, "formation_energy_with_fermi_level_in_mid_gap_eV": 2.99, "growth_for_these_energies": {"favours_the_defect": "most", "chemical_potentials_from_elements_at_0_K_eV": {"P": -0.4}, "in_equilibrium_with": ["solid FeP from the Materials Project"]}, "opposite_growth": {"chemical_potentials_from_elements_at_0_K_eV": {"P": -0.23}, "in_equilibrium_with": ["solid FeP₄ from the Materials Project"], "adds_to_formation_energy_eV": 0.17}, "unpaired_electrons": {"+3": 4, "+2": 3, "+1": 2, "0": 1, "-1": 0}, "capture_of_a_carrier": {"charge_before": 0, "captures": "hole", "zero_phonon_line_eV": 0.88, "relaxation_energy_eV": 0.24, "mean_phonon_energy_meV": 25, "huang_rhys_factor": 9.5, "classical_barrier_to_nonradiative_capture_eV": 0.44, "emission_peak_if_radiative_eV": 0.64, "emission_width_at_300_K_eV": 0.27}}, "structure": {"cell": {"a": 4.928, "b": 5.633, "c": 2.718}, "sites": [["Fe", "2a", 0, 0, 0], ["P", "4g", 0.1713, 0.3692, 0]], "relaxed_in": "r²SCAN", "starting_structure": "a calculated one from the Materials Project"}, "ground_state": {"method": "r²SCAN", "program": "our DFT code", "energy_above_hull_meV_per_atom": 0, "magnetic_order": "none"}, "notes_on_the_results": {"notes": ["Aligned by the mean electrostatic potential, HSE06's valence-band top lies 0.52 eV below r²SCAN's, and its conduction-band bottom 0.40 eV above r²SCAN's, whose gap is 0.65 eV with the supercell's settings. Unless it is said below, a deep level stays put while those edges move, so its depth changes by that edge's shift.", "At a charge of +1, with two unpaired electrons and 69% of the atoms' spin on two Fe, its 3 nearest Fe (at first 2.24 Å away) move by under 0.05 Å on average, and its 3 nearest P (at first 2.24 to 2.72 Å away) move by up to 0.4 Å outwards and 0.1 Å inwards. At a charge of 0, with one unpaired electron and 69% of the atoms' spin on one Fe, its 3 nearest Fe (at first 2.24 Å away) move about 0.1 Å outwards, and its 3 nearest P (at first 2.24 to 2.72 Å away) move by up to 0.3 Å outwards and 0.1 Å inwards. At a charge of +2, with three unpaired electrons and 75% of the atoms' spin on two Fe, its 3 nearest Fe (at first 2.24 Å away) move by under 0.05 Å on average, and its 3 nearest P (at first 2.24 to 2.72 Å away) move by up to 0.4 Å outwards and 0.1 Å inwards. At a charge of +3, with four unpaired electrons and 84% of the atoms' spin on three Fe, its 3 nearest Fe (at first 2.24 Å away) move about 0.15 Å outwards, and its 3 nearest P (at first 2.24 to 2.72 Å away) move by up to 0.3 Å outwards and 0.1 Å inwards. At a charge of −1, its 3 nearest Fe (at first 2.24 Å away) move about 0.1 Å outwards, and its 3 nearest P (at first 2.24 to 2.72 Å away) move by up to 0.3 Å outwards and 0.1 Å inwards.", "At a charge of 0 the defect can capture a hole from the valence-band top, which frees 0.88 eV. The atoms then move, by 2.1 amu^½ Å in mass-weighted distance, and give 0.24 eV to phonons, so the emission peaks at 0.64 eV. Of that relaxation, 0.04 eV is the correction for the cell's size, mostly for the ions' polarisation beyond it. The motion and its forces are only those within the cell. By the forces that set off that motion, the phonons' mean energy is 25 meV, and so the Huang–Rhys factor is 9.5. That makes the band 0.18 eV wide at half its height in the cold, and 0.27 eV at 300 K. The two states' parabolas cross 0.44 eV up, which is the classical barrier to capture without light. Any error in HSE06's gap passes into these energies. Stiff modes rule the phonons' mean energy, so the Huang–Rhys factor is a lower bound. In our tests in GaN, this method's emission peaks were 0.15 to 0.9 eV too low.", "That near the valence-band top, and at so high a charge, (+3/+2) may not lie in the gap at all, given the error of the correction for the cell's size.", "The level (+3/+2) lies inside r²SCAN's own valence band, and would leave the gap if it moved with that edge to HSE06's. The charges +1 and 0 are stable by 0.12 eV at most, which is within this method's error, so they may not all be stable. Each charge's spin was chosen at a k-point that splits degenerate levels, and in PBEsol unless another came close there, so a higher one may be the true one. HSE06 may make the gap of a non-magnetic compound of Fe far too wide, as it does pyrite's by over 1 eV, so levels may lie nearer one edge or both than is given. The edges' error also passes into the formation energies of charged states, and of those with a shallow or localised carrier.", "The remaining notes are on the crystal's structure and ground state.", "At its size, the gap in r²SCAN is typically 20 to 40% too narrow, by our tests, and can be under half the real one."], "on_the_method": {"known_error": "This sort of defect wasn't checked systematically, but donors' levels deeper than 0.1 eV were 0.4 eV from measured ones on average, and anion vacancies' 0.6 eV; formation energies were 0.5 eV off for Schottky and Frenkel pairs, nearly all in halides, and a like calculation of neutral oxygen vacancies was 0.8 eV off."}}, "run_times": {"this_property": ["Our DFT code, r²SCAN single point (6 atoms, 108 k-points): 5 s on 4 vCPUs (AMD EPYC).", "Our DFT code, HSE06 single point with band energies (6 atoms, 250 k-points, bands at 5 k-points): 66 s on 16 vCPUs (AMD EPYC).", "Our DFT code, r²SCAN single point with band energies (6 atoms, 270 k-points, bands at 4 k-points): 5 s on 4 vCPUs (AMD EPYC).", "Our DFT code, r²SCAN DFPT Γ-point phonons, permittivity and Born charges with their ground state (6 atoms, 320 k-points, further k-points of its own for the field's response): 24 s on 16 vCPUs (AMD EPYC).", "pydefect, finite-size charge corrections, 18 runs: 2 to 3 s each on 4 vCPUs (AMD EPYC), summing to 41 s.", "Its runs, timed or not, include those on the perfect crystal, and any on an element, but not those behind its hull of competing phases."]}}